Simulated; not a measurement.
{"formula": "AuAl", "space_group": "Pnma", "property": "plasma frequency and Fermi velocity", "method": {"name": "r²SCAN", "program": "The DFT code and BoltzTraP2 26.3.1", "known_error": "In our tests on 28 metals, its plasma frequencies missed the measured ones by 13% in the median and were mostly too high, most of all in the magnets Fe and FeSn, at 1.7 and 2.6 times the measured."}, "notes": ["BoltzTraP2 interpolated the bands from 648 irreducible k-points. The sums over the Fermi surface are at 300 K, without spin–orbit coupling. The plasma frequency is Drude's, unscreened. All electrons are taken to have one mean free path λ, which isn't calculated. Correlations that make electrons heavier are left out."], "values": {"plasma_frequency_eV": 6.61, "rms_fermi_velocity_1e5_m_per_s": 11.4, "resistivity_times_mean_free_path_1e-16_ohm_m2": 13.4, "lowest_plasma_frequency_eV": 5.35, "highest_plasma_frequency_eV": 7.98, "resistivity_times_mean_free_path_along_best_axis_1e-16_ohm_m2": 9.92, "resistivity_times_mean_free_path_along_worst_axis_1e-16_ohm_m2": 18.6}, "structure": {"cell": {"a": 6.195, "b": 3.568, "c": 6.247}, "sites": [["Au", "4c", 0.0076, 0.25, 0.1875], ["Al", "4c", 0.1767, 0.25, 0.5737]], "relaxed_in": "r²SCAN", "starting_structure": "a calculated one from the Alexandria database"}, "ground_state": {"method": "r²SCAN", "program": "dft", "energy_above_hull_meV_per_atom": 5, "magnetic_order": "none"}, "notes_on_the_results": {"notes": ["The plasma frequency is 7.98 eV along a, 6.25 along b and 5.35 along c, with a root mean square of 6.61. On their own k-mesh, these sums have 0.22 states per eV and atom at the Fermi level.", "The resistivity times λ is 9.92 × 10⁻¹⁶ Ω m² along a, 14.4 along b and 18.6 along c, with a harmonic mean of 13.4."]}, "run_times": {"this_property": ["r²SCAN single point with band energies (8 atoms, 350 k-points, bands at 112 k-points): 13 s on 4 vCPUs (AMD EPYC).", "r²SCAN single point with band energies, 4 runs (8 atoms, 350 k-points): from 7 s (bands at 250 k-points) to 9 s (bands at 648 k-points) on 16 vCPUs (AMD EPYC), summing to 32 s.", "BoltzTraP2, band interpolation and Boltzmann transport, 3 runs (8 atoms, 6 bands): from 13 s (250 irreducible k-points) to 21 s (648 irreducible k-points) on 4 vCPUs (AMD EPYC), summing to 53 s.", "Together these used 13 vCPU-minutes."]}}